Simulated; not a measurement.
{"formula": "Cd2Cl3F", "space_group": "C2/m", "property": "orbital make-up of the electronic states", "method": {"name": "r²SCAN+rVV10, with Löwdin's projections of the states", "program": "our DFT code", "known_error": "In our tests on 61 crystals, our DFT code and VASP agreed within 0.05 eV on a centre and 1 point on a share nine times in ten, but another choice of orbitals often changes a share by 10 to 60% of itself, and typically moves a centre by 0.1 eV, or by 0.3 for an early metal's d and 0.7 for a metal's p."}, "notes": ["Our DFT code projects the states on free atoms' orbitals, made orthogonal by Löwdin's method, and our own script averages over energy, so counts and shares are approximate.", "A shell's centre is the mean energy of the middle 80% of its filled states, over all its element's atoms, and its marks are the means around their 10% and 90% points. Its count includes its share of the bonds, so a formally empty shell has one too.", "What a shell has below the lowest energy that is counted, as in the 2s bands of N, O and F, is left out, so its count can be short.", "In our tests against measurement (in arXiv:1505.05245 and arXiv:2007.11150), r²SCAN put the d states of Zn and Cd 1.6 to 3.2 eV too high.", "Energies are from the valence-band top, and states are counted down to −12 eV, or −17 for Cd 4d. A shell may have gaps between its marks, so its centre is a mean and needn't be a level. Weight in a distant band can pull a mark far out, and the centre too.", "The shares of the highest filled and the lowest empty state are means over any states that are degenerate with them. Those within 0.3 eV can differ, since a flatter band nearby can outweigh that state.", "The remaining notes are on the crystal's structure and ground state.", "The gap of a halide in r²SCAN+rVV10 is typically 25 to 35% too narrow, by our tests."], "caution": "Some of these results are doubtful; see the notes after them.", "values": {"filled_shells": {"Cd 4d": {"electrons_per_atom": 10.0, "centre_eV": -6.2, "lower_mark_eV": -6.5, "upper_mark_eV": -5.2}, "Cl 3p": {"electrons_per_atom": 5.6, "centre_eV": -1.35, "lower_mark_eV": -3.4, "upper_mark_eV": -0.2}, "F 2p": {"electrons_per_atom": 5.8, "centre_eV": -2.45, "lower_mark_eV": -4.5, "upper_mark_eV": -1.0}}, "shares_within_0.3_eV_of_the_valence_band_top_percent": {"Cl 3p": 90, "Cd 4d": 6, "F 2p": 3, "the rest": 1}, "shares_within_0.3_eV_of_the_conduction_band_bottom_percent": {"Cl 3p": 16, "F 2p": 1, "the rest": 82}, "shares_of_the_highest_filled_state_percent": {"Cl 3p": 90, "Cd 4d": 6, "F 2p": 3, "the rest": 1}, "shares_of_the_lowest_empty_state_percent": {"Cl 3p": 15, "F 2p": 1, "the rest": 84}}, "structure": {"cell": {"a": 16.012, "b": 3.751, "c": 12.647, "beta": 130.05}, "sites": [["Cd", "4i", 0.227, 0, 0.1068], ["Cd", "4i", 0.267, 0, 0.6415], ["Cl", "4i", 0.1074, 0, 0.1794], ["Cl", "4i", 0.3645, 0, 0.5331], ["Cl", "4i", 0.3775, 0, 0.0872], ["F", "4i", 0.2053, 0, 0.7584]], "relaxed_in": "r²SCAN+rVV10", "starting_structure": "a calculated one from the Alexandria database"}, "ground_state": {"method": "r²SCAN+rVV10", "program": "our DFT code", "energy_above_hull_meV_per_atom": 47, "magnetic_order": "none"}, "notes_on_the_results": {"notes": ["The rest of the states lies in shells that aren't named, such as most elements' outer s, or in no orbital, as between the atoms. At the conduction-band bottom it is so large that the named shells are a poor description. Most metals' empty p shells aren't projected on, so their neighbours' counts and shares take in part of that weight."]}, "run_times": {"this_property": ["Our DFT code, r²SCAN+rVV10 single point with density of states (12 atoms, 7×7×7 k-mesh, 16×16×16 k-mesh for the density of states): 70 s on 16 vCPUs (AMD EPYC)."]}}